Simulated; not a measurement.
{"series": "A metal's adatom takes a ligand from the terrace and desorbs (the metal and its face: Ru on Ru(0001); the element that it takes: Cl; the atoms of that element that it already has: 2; its other ligands, which are O atoms: 1)", "what_changes": "the atoms of that element on the cell's terrace", "about": "These values are gathered from the members' own records, and the series may have further members that aren't given here. A pair of members is compared in the methods that have both. The methods disagree on it if two put it in opposite orders, each by more than any stated margin, and it's otherwise too close to tell if one is within that margin. Signs are counted likewise. A percentage is null where the mean size is within the margin. Agreement between methods doesn't show that they're right.", "quantities": [{"quantity": "the barrier to the ligand's uptake, from the lowest earlier minimum, in eV", "methods_and_checks": ["Plane-wave PAW DFT on slabs in the DFT code, with no zero-point terms. A learned potential proposed the structures, r²SCAN+rVV10 converged them, and any other method is a single point on those. This sort of step hasn't been checked against measurements. In a related check of 14 measured bonds of H, O, Cl and I atoms to metals, r²SCAN+rVV10 overbound by a mean 12% (28% in the four with a halogen), where RPBE erred by 5%. RPBE has no dispersion term, so can put a state that dispersion binds, as it does a large adsorbed molecule, far too high. The methods' agreement is therefore also counted without it. Each member's path starts from just one arrangement. So a difference of several tenths of an eV, or as much as a barrier itself, may only reflect the side from which the ligand comes, or a missed path."], "members": [{"member": "1", "note": "No path was found."}, {"member": "4", "note": "Its own record lists a doubt. Its saddle is very loose, or another motion's. One of its adsorbed product's ligands still sits in a hollow of the terrace. Its path ends 0.49 eV above the lowest adsorbed product found.", "r²SCAN+rVV10": 0.57, "rev-vdW-DF2": 0.54, "RPBE": 0.72}, {"member": "6", "note": "Its own record lists a doubt. Its saddle is very loose, or another motion's. It counts from a form of the surface 0.11 eV below the prepared one. One of its adsorbed product's ligands still sits in a hollow of the terrace. At the barrier's saddle another adsorbed Cl moves most. Its path ends 0.36 eV above the lowest adsorbed product found. The new bond forms over another saddle than the barrier's, which r²SCAN+rVV10 puts at +0.24 eV from the surface before the step.", "r²SCAN+rVV10": 0.24, "rev-vdW-DF2": 0.23, "RPBE": 0.21}], "agreement": {"margin": 0.03, "all methods but RPBE": {"on_each_member's_sign": {"agree": 2, "disagree": 0}, "on_each_pair's_order": {"agree": 1, "disagree": 0}}, "all methods": {"on_each_member's_sign": {"agree": 2, "disagree": 0}, "on_each_pair's_order": {"agree": 1, "disagree": 0}}, "rev-vdW-DF2 against r²SCAN+rVV10": {"on_each_member's_sign": {"agree": 2, "disagree": 0}, "on_each_pair's_order": {"agree": 1, "disagree": 0}, "mean_difference": -0.02, "mean_absolute_difference_as_percent_of_the_mean_size": 4.9, "mean_absolute_difference_in_changes_between_members_as_percent_of_their_mean_size": 6.1}, "RPBE against r²SCAN+rVV10": {"on_each_member's_sign": {"agree": 2, "disagree": 0}, "on_each_pair's_order": {"agree": 1, "disagree": 0}, "mean_difference": 0.06, "mean_absolute_difference_as_percent_of_the_mean_size": 22.2, "mean_absolute_difference_in_changes_between_members_as_percent_of_their_mean_size": 54.5}}}, {"quantity": "the reaction energy of the ligand's uptake, to the lowest adsorbed product found, in eV", "methods_and_checks": ["Plane-wave PAW DFT on slabs in the DFT code, with no zero-point terms. A learned potential proposed the structures, r²SCAN+rVV10 converged them, and any other method is a single point on those. This sort of step hasn't been checked against measurements. In a related check of 14 measured bonds of H, O, Cl and I atoms to metals, r²SCAN+rVV10 overbound by a mean 12% (28% in the four with a halogen), where RPBE erred by 5%. RPBE has no dispersion term, so can put a state that dispersion binds, as it does a large adsorbed molecule, far too high. The methods' agreement is therefore also counted without it."], "members": [{"member": "1", "note": "Its own record lists a doubt.", "r²SCAN+rVV10": 0.18, "rev-vdW-DF2": 0.21, "RPBE": 0.42}, {"member": "4", "note": "Its own record lists a doubt. One of its adsorbed product's ligands still sits in a hollow of the terrace.", "r²SCAN+rVV10": -0.07, "rev-vdW-DF2": -0.04, "RPBE": 0.09}, {"member": "6", "note": "Its own record lists a doubt. It counts from a form of the surface 0.11 eV below the prepared one. One of its adsorbed product's ligands still sits in a hollow of the terrace.", "r²SCAN+rVV10": -0.28, "rev-vdW-DF2": -0.15, "RPBE": 0.08}], "agreement": {"margin": 0.03, "all methods but RPBE": {"on_each_member's_sign": {"agree": 3, "disagree": 0}, "on_each_pair's_order": {"agree": 3, "disagree": 0}}, "all methods": {"on_each_member's_sign": {"agree": 1, "disagree": 2}, "on_each_pair's_order": {"agree": 2, "disagree": 0, "too_close_to_tell": 1}}, "rev-vdW-DF2 against r²SCAN+rVV10": {"on_each_member's_sign": {"agree": 3, "disagree": 0}, "on_each_pair's_order": {"agree": 3, "disagree": 0}, "mean_difference": 0.0633, "mean_absolute_difference_as_percent_of_the_mean_size": 35.8, "mean_absolute_difference_in_changes_between_members_as_percent_of_their_mean_size": 21.7}, "RPBE against r²SCAN+rVV10": {"on_each_member's_sign": {"agree": 1, "disagree": 2}, "on_each_pair's_order": {"agree": 2, "disagree": 0, "too_close_to_tell": 1}, "mean_difference": 0.253, "mean_absolute_difference_as_percent_of_the_mean_size": 143.4, "mean_absolute_difference_in_changes_between_members_as_percent_of_their_mean_size": 43.5}}}, {"quantity": "the desorption energy of the lowest adsorbed product found, in eV", "methods_and_checks": ["Plane-wave PAW DFT on slabs in the DFT code, with no zero-point terms. A learned potential proposed the structures, r²SCAN+rVV10 converged them, and any other method is a single point on those. This sort of step hasn't been checked against measurements. In a related check of 14 measured bonds of H, O, Cl and I atoms to metals, r²SCAN+rVV10 overbound by a mean 12% (28% in the four with a halogen), where RPBE erred by 5%. RPBE has no dispersion term, so can put a state that dispersion binds, as it does a large adsorbed molecule, far too high. The methods' agreement is therefore also counted without it."], "members": [{"member": "1", "note": "Its own record lists a doubt.", "r²SCAN+rVV10": 6.34, "rev-vdW-DF2": 5.73, "RPBE": 3.53}, {"member": "4", "note": "Its own record lists a doubt. One of its adsorbed product's ligands still sits in a hollow of the terrace.", "r²SCAN+rVV10": 6.13, "rev-vdW-DF2": 5.55, "RPBE": 3.25}, {"member": "6", "note": "Its own record lists a doubt. One of its adsorbed product's ligands still sits in a hollow of the terrace.", "r²SCAN+rVV10": 4.86, "rev-vdW-DF2": 4.36, "RPBE": 1.8}], "agreement": {"margin": 0.03, "all methods but RPBE": {"on_each_member's_sign": {"agree": 3, "disagree": 0}, "on_each_pair's_order": {"agree": 3, "disagree": 0}}, "all methods": {"on_each_member's_sign": {"agree": 3, "disagree": 0}, "on_each_pair's_order": {"agree": 3, "disagree": 0}}, "rev-vdW-DF2 against r²SCAN+rVV10": {"on_each_member's_sign": {"agree": 3, "disagree": 0}, "on_each_pair's_order": {"agree": 3, "disagree": 0}, "mean_difference": -0.563, "mean_absolute_difference_as_percent_of_the_mean_size": 9.8, "mean_absolute_difference_in_changes_between_members_as_percent_of_their_mean_size": 7.4}, "RPBE against r²SCAN+rVV10": {"on_each_member's_sign": {"agree": 3, "disagree": 0}, "on_each_pair's_order": {"agree": 3, "disagree": 0}, "mean_difference": -2.92, "mean_absolute_difference_as_percent_of_the_mean_size": 50.5, "mean_absolute_difference_in_changes_between_members_as_percent_of_their_mean_size": 16.9}}}, {"quantity": "the reaction energy, to the product in the gas, in eV", "methods_and_checks": ["Plane-wave PAW DFT on slabs in the DFT code, with no zero-point terms. A learned potential proposed the structures, r²SCAN+rVV10 converged them, and any other method is a single point on those. This sort of step hasn't been checked against measurements. In a related check of 14 measured bonds of H, O, Cl and I atoms to metals, r²SCAN+rVV10 overbound by a mean 12% (28% in the four with a halogen), where RPBE erred by 5%. RPBE has no dispersion term, so can put a state that dispersion binds, as it does a large adsorbed molecule, far too high. The methods' agreement is therefore also counted without it."], "members": [{"member": "1", "note": "Its own record lists a doubt.", "r²SCAN+rVV10": 6.52, "rev-vdW-DF2": 5.95, "RPBE": 3.96}, {"member": "4", "note": "Its own record lists a doubt. One of its adsorbed product's ligands still sits in a hollow of the terrace.", "r²SCAN+rVV10": 6.06, "rev-vdW-DF2": 5.52, "RPBE": 3.35}, {"member": "6", "note": "Its own record lists a doubt. It counts from a form of the surface 0.11 eV below the prepared one. One of its adsorbed product's ligands still sits in a hollow of the terrace.", "r²SCAN+rVV10": 4.59, "rev-vdW-DF2": 4.21, "RPBE": 1.88}], "agreement": {"margin": 0.03, "all methods but RPBE": {"on_each_member's_sign": {"agree": 3, "disagree": 0}, "on_each_pair's_order": {"agree": 3, "disagree": 0}}, "all methods": {"on_each_member's_sign": {"agree": 3, "disagree": 0}, "on_each_pair's_order": {"agree": 3, "disagree": 0}}, "rev-vdW-DF2 against r²SCAN+rVV10": {"on_each_member's_sign": {"agree": 3, "disagree": 0}, "on_each_pair's_order": {"agree": 3, "disagree": 0}, "mean_difference": -0.497, "mean_absolute_difference_as_percent_of_the_mean_size": 8.7, "mean_absolute_difference_in_changes_between_members_as_percent_of_their_mean_size": 9.8}, "RPBE against r²SCAN+rVV10": {"on_each_member's_sign": {"agree": 3, "disagree": 0}, "on_each_pair's_order": {"agree": 3, "disagree": 0}, "mean_difference": -2.66, "mean_absolute_difference_as_percent_of_the_mean_size": 46.5, "mean_absolute_difference_in_changes_between_members_as_percent_of_their_mean_size": 7.8}}}]}